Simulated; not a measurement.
{"formula": "Mg9AgIn2", "space_group": "P4/mmm", "property": "orbital make-up of the electronic states", "method": {"name": "r²SCAN, with Löwdin's projections of the states", "program": "our DFT code", "known_error": "In our tests on 61 crystals, our DFT code and VASP agreed within 0.05 eV on a centre and 1 point on a share nine times in ten, but another choice of orbitals often changes a share by 10 to 60% of itself, and typically moves a centre by 0.1 eV, or by 0.3 for an early metal's d and 0.7 for a metal's p."}, "notes": ["Our DFT code projects the states on free atoms' orbitals, made orthogonal by Löwdin's method, and our own script averages over energy, so counts and shares are approximate.", "A shell's centre is the mean energy of the middle 80% of its filled states, over all its element's atoms, and its marks are the means around their 10% and 90% points. Its count includes its share of the bonds, so a formally empty shell has one too.", "Energies are from the Fermi level, and states are counted down to −12 eV, or −17 for In 5s and In 5p. A shell may have gaps between its marks, so its centre is a mean and needn't be a level. Weight in a distant band can pull a mark far out, and the centre too.", "Densities of states are of both spins, and are converged to about 5%, except beside narrow peaks and in dips. Those at the Fermi level are averaged over about 0.1 eV, so beside a steep edge they take in its tail.", "These states are calculated without spin–orbit coupling, which would split In 5p."], "caution": "Some of these results are doubtful; see the notes after them.", "values": {"filled_shells": {"Ag 4d": {"electrons_per_atom": 9.9, "centre_eV": -5.21, "lower_mark_eV": -5.5, "upper_mark_eV": -4.7}, "In 5s": {"electrons_per_atom": 1.7, "centre_eV": -5.62, "lower_mark_eV": -7.8, "upper_mark_eV": -2.0}, "In 5p": {"electrons_per_atom": 3.6, "centre_eV": -2.51, "lower_mark_eV": -5.3, "upper_mark_eV": -0.5}}, "states_at_the_fermi_level_per_eV_per_atom": 0.39, "mean_states_per_eV_per_atom_in_ranges_from_the_fermi_level": {"−1.5 to 0 eV": 0.36, "−0.3 to 0 eV": 0.38, "0 to 0.3 eV": 0.36, "0 to 1.5 eV": 0.38}, "shares_at_the_fermi_level_percent": {"In 5p": 27, "In 5s": 3, "Ag 4d": 1, "the rest": 70}, "states_at_the_fermi_level_per_eV_per_atom_of_its_element": {"Ag 4d": 0.036, "In 5s": 0.061, "In 5p": 0.63}}, "structure": {"cell": {"a": 4.419, "c": 13.175}, "sites": [["Mg", "1a", 0, 0, 0], ["Mg", "2e", 0, 0.5, 0.5], ["Mg", "2g", 0, 0, 0.3285], ["Mg", "4i", 0, 0.5, 0.158], ["Ag", "1c", 0.5, 0.5, 0], ["In", "2h", 0.5, 0.5, 0.3291]], "relaxed_in": "r²SCAN", "starting_structure": "a calculated one from the Alexandria database"}, "ground_state": {"method": "r²SCAN", "program": "our DFT code", "energy_above_hull_meV_per_atom": 24, "magnetic_order": "none"}, "notes_on_the_results": {"notes": ["Within 1.5 eV of the Fermi level the density of states, per eV and atom and averaged over about 0.1 eV, is highest (0.42) at +1.25 eV. Within 1.5 eV of the Fermi level it is lowest (0.33) at −1.20 eV.", "The rest of the states lies in shells that aren't named, such as most elements' outer s, or in no orbital, as between the atoms. At the Fermi level it is so large that the named shells are a poor description. Most metals' empty p shells aren't projected on, so their neighbours' counts and shares take in part of that weight."]}, "run_times": {"this_property": ["Our DFT code, r²SCAN single point with density of states (12 atoms, 192 k-points, 1,125-point k-mesh for the density of states): 16 s on 16 vCPUs (AMD EPYC)."]}}